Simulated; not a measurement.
{"formula": "Na2UMoO6", "space_group": "P2_1/c", "property": "magnetic ground state among collinear orders", "method": {"name": "r²SCAN+U (U = 1 eV on uranium and 2.7 eV on Mo)", "program": "dft", "known_error": "On oxides and halides of Ce and uranium we have tested it on only two measured magnets, which are too few to give its error."}, "notes": ["The moments are spins alone, and a site's is that within a sphere whose radius is about 0.4 of its atom's shortest bond. That holds only a third to three quarters of a 4d or 5d ion's spin.", "The values with spin–orbit coupling rest on a further run, with no atom moved and the spins started along c. All the others leave it out.", "The gap in r²SCAN+U may be too narrow, but a U on Mo or W can also open a gap in a crystal that is really a metal."], "caution": "Some of these results are doubtful; see the notes after them.", "values": {"magnetic_order": "ferromagnetic", "kind_of_order_is_decided_in_this_method": true, "net_moment_μB_per_formula_unit": 2.0, "magnetisation_T": 0.18, "site_moments_μB": {"U": 0.19, "Mo": 1.06}, "with_spin_orbit": {"sizes_of_spin_moments_μB": {"U": 0.17, "Mo": 1.05}, "net_spin_moment_μB_per_formula_unit": 1.98}, "without_it_on_the_same_k_points": {"sizes_of_spin_moments_μB": {"U": 0.19, "Mo": 1.06}, "net_spin_moment_μB_per_formula_unit": 2.0}, "list_of_orders": [{"order": "parallel spins", "energy_meV_per_magnetic_atom": 0}, {"order": "spins opposed in all of the Mo–Mo pairs at 5.60 Å, half at 5.64 Å and all at 5.68 Å", "energy_meV_per_magnetic_atom": 3.0}, {"order": "spins opposed in none of the Mo–Mo pairs at 5.60 Å, 1/4 at 5.64 Å and half at 5.68 Å", "energy_meV_per_magnetic_atom": 6.3}, {"order": "spins opposed in none of the Mo–Mo pairs at 5.60 Å, half at 5.64 Å and all at 5.68 Å", "energy_meV_per_magnetic_atom": 9.8}]}, "structure": {"cell": {"a": 5.595, "b": 5.681, "c": 9.727, "beta": 124.94}, "sites": [["Na", "4e", 0.2425, 0.0348, 0.7499], ["U", "2a", 0, 0, 0], ["Mo", "2d", 0.5, 0, 0.5], ["O", "4e", 0.154, 0.2095, 0.4542], ["O", "4e", 0.2577, 0.7132, 0.4538], ["O", "4e", 0.3439, 0.0258, 0.2574]], "relaxed_in": "r²SCAN+U (U = 1 eV on uranium and 2.7 eV on Mo)", "starting_structure": "a calculated one from the Alexandria database"}, "ground_state": {"method": "r²SCAN+U", "program": "dft", "energy_above_hull_meV_per_atom": 81}, "notes_on_the_results": {"notes": ["By their coarse meshes of k-points, the list's energies can be several meV off.", "The pairs that O bridges at over 140° are Mo–O–U at 3.99 Å (151°).", "This is the lowest state found from ten collinear starts. The list's distances and energies, per Mo, are from rougher runs with fewer k-points, on the structure relaxed from parallel spins. With the full k-points, and relaxed only where that promised a gain, the best other state lies 3.1 meV per Mo higher. The gap depends on the magnetic order: on the k-points of the final runs in r²SCAN+U, an order with opposed spins at +3.1 meV per Mo has a gap about 0.5 eV wider than the given order's. The list leaves out further states, from +10.8 up.", "The electrons with a U may settle in several states, and this is the lowest that a search found in this cell."]}}